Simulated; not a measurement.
{"formula": "Y2BiO5", "space_group": "P2_1/c", "property": "relaxed structure and formation energy", "method": {"name": "r²SCAN", "program": "dft", "known_error": "On oxides and halides in our tests, it missed measured formation enthalpies by 0.07 eV per atom and volumes by 1% on average. Its competing phases and elements may have used one too. Put on one zero, their energies agreed within 0.13 meV per atom in nine of ten, but about one magnetic run in fifty ended in another state."}, "notes": ["A learned potential took the relaxation's first steps, and DFT finished it. No distortion of lower symmetry was looked for, except any that an order of spins or orbitals brings, so the crystal may be unstable against one.", "The values with spin–orbit coupling rest on a further run, with no atom moved. All the others leave it out. In our tests on four compounds of Pb, formation energies lay 0.12 eV per atom below measured enthalpies on average without the coupling, and 0.03 below with it.", "The hull is built from a list of measured and predicted phases of these elements, in the same method. Most of those were relaxed by a learned potential and then loosely by DFT, which in a few left the potential's cell as it was.", "In our tests the cohesive energies of 22 transition metals missed by 0.4 eV per atom on average, and a compound carries its elements' errors in proportion.", "Without spin–orbit coupling, which lowers free atoms of Tl, Pb, Bi and Po, the cohesive energy is too high.", "A label such as Y1 counts that element's sites, in the structure's order.", "The formation energy is relative to hcp Y (ferromagnetic in r²SCAN, unlike the real metal; the moments lower that metal by about 40 meV per Y atom), rhombohedral Bi and O₂ molecules.", "Our list of phases has no other structure of this formula, so none was compared."], "caution": "Some of these results are doubtful; see the notes after them.", "structure": {"cell": {"a": 9.365, "b": 7.313, "c": 6.683, "beta": 106.54}, "sites": [["Y", "4e", 0.0065, 0.1253, 0.2402], ["Y", "4e", 0.3408, 0.1295, 0.0418], ["Bi", "4e", 0.3313, 0.6189, 0.0568], ["O", "4e", 0.099, 0.127, 0.9463], ["O", "4e", 0.0993, 0.6202, 0.9709], ["O", "4e", 0.283, 0.6403, 0.3597], ["O", "4e", 0.2834, 0.1109, 0.3468], ["O", "4e", 0.4794, 0.1203, 0.7681]], "relaxed_in": "r²SCAN", "before_relaxation": {"source": "a calculated one from the Alexandria database", "space_group": "P2_1/c", "cell": {"a": 9.493, "b": 7.382, "c": 6.747, "beta": 106.53}, "sites": [["Y", "4e", 0.006, 0.1255, 0.2403], ["Y", "4e", 0.3391, 0.1292, 0.0419], ["Bi", "4e", 0.3318, 0.6191, 0.0579], ["O", "4e", 0.0981, 0.1275, 0.9471], ["O", "4e", 0.0981, 0.6189, 0.9699], ["O", "4e", 0.2787, 0.6383, 0.3589], ["O", "4e", 0.2834, 0.113, 0.3468], ["O", "4e", 0.4807, 0.1202, 0.7693]]}}, "values": {"formation_energy_eV_per_atom": -2.771, "energy_above_hull_meV_per_atom": 101, "cohesive_energy_eV_per_atom": 5.86, "band_gap_eV": 0.0, "states_at_fermi_level_per_eV_per_atom": 0.06, "unenhanced_sommerfeld_coefficient_mJ_per_K2_per_mol_of_atoms": 0.15, "density_g_per_cm3": 7.07, "volume_Å3_per_atom": 13.71, "magnetic_order": "none", "formation_energy_with_spin_orbit_eV_per_atom": -2.716, "band_gap_with_spin_orbit_eV": 0.0, "states_at_fermi_level_with_spin_orbit_per_eV_per_atom": 0.06, "dimensions_of_bonding": 3, "is_polar": false, "nearest_neighbours_Å": {"Bi–O": 2.08, "Y–O": 2.17}, "neighbours": {"Y1": "8 O at 2.29 to 2.60 Å [YO₈ cube]", "Y2": "7 O at 2.17 to 2.56 Å [1 more O at 3.40 Å]", "Bi": "6 O at 2.08 to 2.64 Å [distorted BiO₆ trigonal prism]", "O1": "4 Y (1 at 2.17, 2 at 2.29 and 1 at 2.36 Å)", "O2 and O4": "1 Bi at 2.08 to 2.15 Å and 3 Y at 2.25 to 2.49 Å", "O3": "2 Bi at 2.17 and 2.20 Å and 2 Y at 2.30 and 2.60 Å", "O5": "2 Bi at 2.42 and 2.64 Å and 3 Y (1 at 2.49, 1 at 2.53 and 1 at 2.56 Å)"}, "shortest_distances_of_other_pairs_Å": {"Y–Bi": 3.46, "Y–Y": 3.66, "Bi–Bi": 3.85}, "lowest_mixture_of_other_formulas": [{"formula": "Y3BiO7", "space_group": "P-1", "share_of_atoms": 0.688, "formation_energy_eV_per_atom": -2.997, "structure_is_by_analogy": true}, {"formula": "Y3Bi5O12", "space_group": "I-43m", "share_of_atoms": 0.25, "formation_energy_eV_per_atom": -2.28, "structure_is_by_analogy": true}, {"formula": "Y2O3", "space_group": "Ia-3", "share_of_atoms": 0.062, "formation_energy_eV_per_atom": -3.871, "structure_is_from": "the Materials Project"}], "energy_above_that_mixture_meV_per_atom": 101}, "notes_on_the_results": {"notes": ["The states at the Fermi level are averaged over about 0.1 eV. Its bands overlap so little that this average may be what gives it most of them, so they and the Sommerfeld coefficient are only rough.", "Through its 8 O, Y1 shares edges with 9 Y and 3 Bi. Through its 7 O, Y2 shares edges with 6 Y and 4 Bi, and corners with 2 Y and 2 Bi. Through its 6 O, Bi shares edges with 7 Y, and corners with 2 Y and 4 Bi (Bi–O–Bi 124 to 169°).", "No moments survive from a start with parallel spins.", "It has no gap, as the valence and conduction bands overlap, by at least 0.03 eV.", "With spin–orbit coupling it has no gap, as the valence and conduction bands touch. Without it there is none, as they overlap by at least 0.03 eV.", "Its bands, in r²SCAN, touch or overlap only slightly, and that functional can close a real gap."]}, "run_times": {"relaxation_and_ground_state": ["The learned potential PET-MAD, first guess at the structure, which DFT may not use (32 atoms): 12 s on 4 vCPUs (AMD EPYC).", "r²SCAN single point, 4 runs (32 atoms): from 13 s (30 k-points, light settings) to 50 s (30 k-points, spin-polarised, light settings) on 4 vCPUs (Intel Xeon), summing to 2.3 min.", "r²SCAN single point (32 atoms, 90 k-points): 12 s on 16 vCPUs (AMD EPYC).", "r²SCAN relaxation (32 atoms, 48 k-points, 6 steps): 63 s on 4 vCPUs (Intel Xeon Platinum 8488C).", "r²SCAN single point with band energies, 3 runs (32 atoms, 60 k-points): from 48 s (bands at 30 k-points) to 90 s (bands at 104 k-points) on 4 vCPUs, summing to 3.8 min.", "r²SCAN single point with density of states (32 atoms, 54 k-points, 432-point k-mesh for the density of states): 2.7 min on 4 vCPUs (Intel Xeon 6975P-C).", "r²SCAN+SOC single point with density of states (32 atoms, 54 k-points, 432-point k-mesh for the density of states): 19 min on 16 vCPUs (Intel Xeon).", "r²SCAN+SOC single point with band energies (32 atoms, 54 k-points, bands at 13 k-points): 66 s on 16 vCPUs (Intel Xeon).", "Together these used 6.0 vCPU-hours."]}}